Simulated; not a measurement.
{"formula": "Bi2Te3", "space_group": "R-3m", "property": "self-trapping of a carrier as a small polaron", "of": {"carrier": "electron"}, "method": {"name": "r²SCAN+rVV10 supercell at one k-point, searched from several distortions in PBEsol, with the carrier's self-interaction avoided by taking its energy from an orbital of the distorted, neutral cell and its forces from a run with a twentieth of it", "program": "VASP 6.6.1, with our DFT code for the permittivities", "known_error": "In 34 cases in oxides and halides, of which only three were free holes, it agreed with measurement on whether a carrier traps itself."}, "notes": ["A starting distortion around a single atom was calculated for Bi, and for no other element.", "The values leave out spin–orbit coupling.", "The remaining notes are on the crystal's structure and ground state.", "The ground state's two gaps alone don't show whether spin–orbit coupling has inverted the bands.", "Without spin–orbit coupling, the gap in r²SCAN+rVV10 of a compound of Pb, Bi or Po can be far wider than the real one, as it is in PbTe and Bi₂Te₃.", "With spin–orbit coupling a gap in r²SCAN+rVV10 is usually too narrow, unless the bands are inverted, so it needn't be nearer the real one than the gap without."], "caution": "The crystal's structure or ground state is in some doubt; see the notes after the results.", "values": {"trapping_energy_eV": 0.0}, "structure": {"cell": {"a": 4.393, "c": 31.468}, "sites": [["Bi", "6c", 0, 0, 0.3982], ["Te", "3a", 0, 0, 0], ["Te", "6c", 0, 0, 0.2141]], "relaxed_in": "r²SCAN+rVV10", "starting_structure": "a measured one from the Crystallography Open Database"}, "ground_state": {"method": "r²SCAN+rVV10", "program": "our DFT code", "energy_above_hull_meV_per_atom": 0, "magnetic_order": "none"}, "notes_on_the_results": {"notes": ["The supercell has 50 atoms, and its images lie 11.6 Å apart. In that cell, at one mean-value k-point, away from Γ, VASP relaxed three starting distortions with PBEsol, in which none bound the electron, and then the likeliest of them with r²SCAN+rVV10. In r²SCAN+rVV10, at that k-point, the undistorted cell's lowest empty orbital is 76% on Bi and 24% on Te, counting only what lies within spheres about the atoms, which would miss much of it if it is s-like.", "No self-trapped electron was found. From the likeliest starting structure it spread too far to count as localised in both functionals, even when the forces that it exerts on the atoms were artificially increased. So the trapping energy is given as 0. A large polaron, wider than the cell, isn't ruled out.", "The remaining notes are on the crystal's structure and ground state.", "Learned potentials relaxed some other structures of this formula and put them higher, and DFT didn't calculate them, so one may still be lower."]}, "run_times": {"this_property": ["Our DFT code, r²SCAN single point, 2 runs (5 atoms): 4 s (64 k-points) and 5 s (338 k-points) on 4 vCPUs (AMD EPYC).", "Our DFT code, r²SCAN single point with band energies, 2 runs (5 atoms, 144 k-points): 5 s (bands at 23 k-points) and 10 s (bands at 94 k-points) on 4 vCPUs (AMD EPYC).", "Our DFT code, r²SCAN DFPT Γ-point phonons, permittivity and Born charges with their ground state (5 atoms, 338 k-points, 3,136-point k-mesh for the density and further k-points of its own for the field's response): 84 s on 16 vCPUs (AMD EPYC)."]}}